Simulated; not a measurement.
{"formula": "CaTiO3", "space_group": "Pm-3m", "property": "point defect", "of": {"defect": "Ti vacancy"}, "method": {"name": "r²SCAN supercell at one k-point, searched from several starting structures in PBEsol, corrected for its size, and set against HSE06's band edges", "program": "VASP 6.6.1, with our DFT code for the band edges and the permittivity, and pydefect 0.10.1 for the correction", "known_error": "This sort of defect wasn't checked systematically, but donors' levels deeper than 0.1 eV were 0.4 eV from measured ones on average, and anion vacancies' 0.6 eV; formation energies were 0.5 eV off for Schottky and Frenkel pairs, nearly all in halides, and a like calculation of neutral oxygen vacancies was 0.8 eV off."}, "notes": ["The remaining notes are on the crystal's structure and ground state.", "The gap in r²SCAN is typically 20 to 30% too narrow, by our tests."], "caution": "Some of these results are doubtful; see the notes after them.", "values": {"stable_charges": null, "transition_levels": null, "formation_energy_with_fermi_level_at_valence_band_top_eV": null, "formation_energy_with_fermi_level_in_mid_gap_eV": null}, "structure": {"cell": {"a": 3.852}, "sites": [["Ca", "1a", 0, 0, 0], ["Ti", "1b", 0.5, 0.5, 0.5], ["O", "3c", 0, 0.5, 0.5]], "relaxed_in": "r²SCAN", "starting_structure": "a calculated one from the Materials Project"}, "ground_state": {"method": "r²SCAN", "program": "our DFT code", "energy_above_hull_meV_per_atom": 66, "magnetic_order": "none"}, "notes_on_the_results": {"notes": ["By its imaginary polar vibration the perfect crystal would distort at 0 K, and these numbers are for the undistorted form.", "Charges from +2 to −4 were calculated, in a supercell of 80 atoms whose images lie 10.9 Å apart. There, at one mean-value k-point, away from Γ, VASP relaxed seven defect structures with PBEsol, and then, with r²SCAN, the best at each charge that the defect held. A relaxation stops, often at its first step in the second functional, once it is predicted to gain under 4 meV more in the first or 8 meV in the second, and that gain is counted. One that runs out of steps may have up to 50 meV left. The size correction (after Kumagai and Oba) uses a static permittivity taken as over 200. In our DFT code's perturbation theory with r²SCAN a polar vibration is imaginary, at 131i cm⁻¹, so the crystal has no static permittivity of its own, and that vibration is taken as real and very soft.", "The band edges are HSE06's, by our DFT code, 3.4 eV apart. Aligned by the mean electrostatic potential, HSE06's valence-band top lies 0.66 eV below r²SCAN's, and its conduction-band bottom 0.43 eV above r²SCAN's, whose gap is 2.32 eV with the supercell's settings. Unless it is said below, a deep level stays put while those edges move, so its depth changes by that edge's shift.", "The defect's levels aren't settled, since at a charge of −2 and −4 the whole cell rearranged. Started from the same rearrangement, the perfect supercell falls by 5.33 eV in PBEsol, so at the search's rough settings the crystal itself isn't stable.", "These further numbers aren't settled. States at a charge of −2 and −4 aren't counted, since the whole cell rearranged. If they are counted, then by r²SCAN's own states, at −2 and −4, (−2/−4) lies 0.18 eV above the valence-band top. A rearranged cell's energy may include the 5.33 eV that the perfect supercell gains too. The formation energy in mid-gap is then −3.54 eV, under the conditions of growth that favour the defect most.", "The remaining notes are on the crystal's structure and ground state.", "The crystal lies 66 meV per atom above another structure of this formula, a measured one (COD 1567488) in space group Pnma."]}, "run_times": {"this_property": ["Our DFT code, r²SCAN single point (5 atoms, 256 k-points): 5 s on 4 vCPUs (AMD EPYC).", "Our DFT code, HSE06 single point (5 atoms, 256 k-points): 8 s on 16 vCPUs (AMD EPYC).", "Our DFT code, r²SCAN single point with band energies (5 atoms, 500 k-points, bands at 4 k-points): 5 s on 4 vCPUs (AMD EPYC).", "Our DFT code, r²SCAN DFPT Γ-point phonons, permittivity and Born charges with their ground state (5 atoms, 256 k-points, further k-points of its own for the field's response): 14 s on 4 vCPUs (AMD EPYC).", "pydefect, finite-size charge corrections, 9 runs: 2 to 3 s each on 4 vCPUs, summing to 24 s.", "Its runs, timed or not, include those on the perfect crystal, and any on an element, but not those behind its hull of competing phases."]}}